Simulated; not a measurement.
{"formula": "SrAl2S4", "space_group": "Fddd", "property": "point defect", "of": {"defect": "interstitial Sr"}, "method": {"name": "r²SCAN supercell at one k-point, searched from several starting structures in PBEsol, corrected for its size, and set against HSE06's band edges", "program": "VASP 6.6.1, with our DFT code for the band edges and the permittivity, and pydefect 0.10.1 for the correction", "known_error": "This sort of defect wasn't checked systematically, but donors' levels deeper than 0.1 eV were 0.4 eV from measured ones on average, and anion vacancies' 0.6 eV; formation energies were 0.5 eV off for Schottky and Frenkel pairs, nearly all in halides, and a like calculation of neutral oxygen vacancies was 0.8 eV off."}, "notes": ["Charges from +2 to 0 were calculated, in a supercell of 56 atoms whose images lie 11.9 Å apart. There, at one mean-value k-point, away from Γ, VASP relaxed seven defect structures with PBEsol, and then, with r²SCAN, the best at each charge that the defect held. A relaxation stops, often at its first step in the second functional, once it is predicted to gain under 4 meV more in the first or 8 meV in the second, and that gain is counted. One that runs out of steps may have up to 50 meV left. The size correction (after Kumagai and Oba) uses a static permittivity of 7.4 to 8.2 by axis.", "Only its likeliest places were calculated, so a lower one may have been missed. Only the nearest neighbours are listed, so longer bonds may be left out. HSE06 often makes so wide a gap too narrow, by a few tenths of an eV or, in the widest, by over 2 eV, so levels may lie further from one edge or both than is given, and one just inside the true gap may be missed. The edges' error also passes into the formation energies of charged states, and of those with a shallow or localised carrier.", "The remaining notes are on the crystal's structure and ground state.", "The gap in r²SCAN is typically 20 to 30% too narrow, by our tests."], "caution": "Some of these results are doubtful; see the notes after them.", "values": {"host_band_gap_eV": 4.81, "stable_charges": [2, 1, 0], "further_charges_may_be_stable": true, "transition_levels": [{"charges": "+2/+1", "above_valence_band_eV": 3.58, "below_conduction_band_eV": 1.23}, {"charges": "+1/0", "above_valence_band_eV": null, "below_conduction_band_eV": null}], "formation_energy_with_fermi_level_at_valence_band_top_eV": {"+2": -3.4, "+1": 0.18, "0": null}, "formation_energy_with_fermi_level_in_mid_gap_eV": 1.41, "growth_for_these_energies": {"favours_the_defect": "most", "chemical_potentials_from_elements_at_0_K_eV": {"Sr": -2.6}, "in_equilibrium_with": ["elemental Al", "solid SrS from the Materials Project"]}, "opposite_growth": {"chemical_potentials_from_elements_at_0_K_eV": {"Sr": -5.69}, "in_equilibrium_with": ["elemental S", "solid Al₂S₃ from the Materials Project"], "adds_to_formation_energy_eV": 3.09}, "unpaired_electrons": {"+2": 0, "+1": 1}, "capture_of_a_carrier": {"charge_before": 1, "captures": "hole", "zero_phonon_line_eV": 3.58, "relaxation_energy_eV": 0.34, "mean_phonon_energy_meV": 34, "huang_rhys_factor": 9.9, "classical_barrier_to_nonradiative_capture_eV": 7.71, "emission_peak_if_radiative_eV": 3.24, "emission_width_at_300_K_eV": 0.33}}, "structure": {"origin_choice": 2, "cell": {"a": 12.174, "b": 20.55, "c": 21.04}, "sites": [["Sr", "8a", 0.125, 0.125, 0.125], ["Sr", "8b", 0.125, 0.125, 0.625], ["Sr", "16g", 0.125, 0.125, 0.3736], ["Al", "32h", 0.084, 0.303, 0.2499], ["Al", "32h", 0.1219, 0.2627, 0.7504], ["S", "32h", 0.0007, 0, 0.9189], ["S", "32h", 0.0009, 0.2503, 0.6693], ["S", "32h", 0.0097, 0.3459, 0.4992], ["S", "32h", 0.014, 0.0747, 0.7507]], "relaxed_in": "r²SCAN", "starting_structure": "a calculated one from the Materials Project"}, "ground_state": {"method": "r²SCAN", "program": "our DFT code", "energy_above_hull_meV_per_atom": 0, "magnetic_order": "none"}, "notes_on_the_results": {"notes": ["Aligned by the mean electrostatic potential, HSE06's valence-band top lies 0.44 eV below r²SCAN's, and its conduction-band bottom 0.21 eV above r²SCAN's, whose gap is 4.16 eV with the supercell's settings. Unless it is said below, a deep level stays put while those edges move, so its depth changes by that edge's shift.", "The level (+1/0) isn't given: a further electron may well be held like the one before it, but this method can't show how deeply. It isn't known whether the defect can turn negative.", "At a charge of +2, it has 8 S at 3.00 to 3.16 Å, 4 Al at 3.24 to 3.58 Å and 2 Sr at 3.50 to 3.59 Å. At a charge of +1, with one unpaired electron and 75% of the atoms' spin on two Sr, it has 8 S at 3.05 to 3.21 Å, 4 Al at 3.27 to 3.59 Å and 2 Sr at 3.41 to 3.50 Å.", "From its element at 0 K, whatever else that would form, it costs 2.60 eV less.", "At a charge of +1 the defect can capture a hole from the valence-band top, which frees 3.58 eV. The atoms then move, by 2.1 amu^½ Å in mass-weighted distance, and give 0.34 eV to phonons, so the emission peaks at 3.24 eV. Of that relaxation, 0.18 eV is the correction for the cell's size, mostly for the ions' polarisation beyond it. The motion and its forces are only those within the cell. By the forces that set off that motion, the phonons' mean energy is 34 meV, and so the Huang–Rhys factor is 9.9. That makes the band 0.26 eV wide at half its height in the cold, and 0.33 eV at 300 K. The two states' parabolas cross 7.7 eV up, which is the classical barrier to capture without light. Any error in HSE06's gap passes into these energies. Stiff modes rule the phonons' mean energy, so the Huang–Rhys factor is a lower bound. The hole is taken from its band's edge, though by this method it first traps itself in this crystal, by 0.33 eV, which would lower the zero-phonon line by as much. In our tests in GaN, this method's emission peaks were 0.15 to 0.9 eV too low.", "These further numbers aren't settled. By r²SCAN's own states, at +2, +1 and 0, (+1/0) lies 0.22 eV inside the conduction band. A carrier in a wide orbital is counted from its band edge there, and moves with it from r²SCAN to HSE06. The energy of so spread an electron depends on the cell. At its one k-point, the perfect crystal's lowest empty level lies 0.43 eV above the conduction-band bottom.", "These numbers aren't settled, and are only for information. With the Fermi level at the valence-band top, the formation energy came out at 4.83 eV or less at a charge of 0. A bound isn't a run's energy, but that of the next charge with a weakly bound carrier added.", "With the Fermi level less than 1.70 eV above the valence-band top its energy is below zero, so it would form until it had pushed the Fermi level back."]}, "run_times": {"this_property": ["Our DFT code, r²SCAN single point (56 atoms, 2×2×2 k-mesh): 31 s on 4 vCPUs (AMD EPYC).", "Our DFT code, HSE06 single point with band energies (56 atoms, 4 k-points, bands at 1 k-point): 3.6 min on 32 vCPUs (AMD EPYC).", "Our DFT code, r²SCAN single point with band energies (56 atoms, 3×3×3 k-mesh, bands at 4 k-points): 23 s on 16 vCPUs (AMD EPYC).", "Our DFT code, r²SCAN DFPT Γ-point phonons, permittivity and Born charges with their ground state (56 atoms, 2×2×2 k-mesh, further k-points of its own for the field's response): 3.5 min on 16 vCPUs (AMD EPYC).", "pydefect, finite-size charge corrections, 9 runs: 2 s each on 4 vCPUs (Intel Xeon), summing to 18 s.", "Its runs, timed or not, include those on the perfect crystal, and any on an element, but not those behind its hull of competing phases."]}}